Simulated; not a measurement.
{"material": "amorphous Zn₀.₆Ho₀.₄O₁.₂ on monolayer MoSe₂", "family": "amorphous insulators on monolayer channels", "design": {"channel": "MoSe2", "host": "Zn", "guest": "Ho", "share": 0.4, "nitrogen": 0}, "what": "one periodic stack of amorphous Zn₀.₆Ho₀.₄O₁.₂ and monolayer MoSe₂, with two interfaces", "formula": "Ho26Mo12Zn39H8O82Se24", "method": "A stack is periodic, with one perfect trigonal prismatic sheet of 12 formula units between the two faces of a film of the insulator. The film was melted and quenched alone by the learned potential PET-MAD, with every mass set to 25 u, and four hydrogens on each face, which extra anions balance (two H₂O in an oxide). Restraints kept it within 21 Å, the anions apart, and each hydrogen on an anion near its face. That potential, with D3's dispersion, laid the sheet on the film and set the stack's height. Then r²SCAN+rVV10 relaxed its atoms for up to about eight steps at Γ, and r²SCAN at one other k-point lined up the sheet and the film's middle by the potentials at their atoms. The insulator's edges are medians over 6 cells of the glass alone, which PET-MAD quenched and r²SCAN relaxed. They are from PBE0 with 1/ε∞ of exact exchange, in one snapshot of PET-MAD's zero-point and 300 K vibrations. The sheet is cut from the 2H crystal, as r²SCAN+rVV10 relaxes that. Its edges are the free sheet's in HSE06, each moved as spin–orbit coupling moves r²SCAN's. The code is our DFT code, but for the crystal, the spin–orbit shifts and the glass's ε∞, which are VASP's.", "check_against_measurements": {"summary": "This method failed its check, against 20 barriers for holes by photoemission on MoS₂ and WS₂ of one or more layers. A change of insulator was 1.31 eV off (root mean square), where 0.5 was allowed and predicting no change gives 1.28. The values were 1.0 eV off, and the worst, one each of TiO₂ and ZnO, 2.5 eV. Three changes of channel on silica were 0.95 eV off, against 0.57. Six conduction edges by internal photoemission were from 0.4 eV too low to 1.4 eV too high. These figures are from before hydrogen was tethered to the anions in the melt. The channel's gap, which the barrier for electrons subtracts, is unchecked, as are the density, the permittivity and the bonds.", "properties": {}}, "known_limit": "Where our DFT code holds a lanthanide's 4f shell in the core, it uses pslibrary's PAW files with an added f projector. That projector was set by agreement with VASP, so a repeat in VASP isn't wholly independent.", "caveats": ["The barriers rest on the dipoles of the film's faces, which the potential and the assumed amount of hydrogen set, and the standard errors leave that out. The potential feels no long-range field, and nothing keeps a film unpolarised. So a stack's barriers are for the film's middle, between faces whose own can differ by 2 eV. An insulator that is grown on a sheet may meet it quite differently, and its screening of the sheet's gap isn't included.", "A stack has a gap if r²SCAN gives it over 0.3 eV at its one k-point. The others are averaged in, and the mean is unsound if they are the majority.", "The learned potential treated Ho as Y. DFT has Ho with its 4f shell in the core, so the edges leave out any 4f levels.", "By our own rule, a cell is partly crystallised if its cations' strongest Bragg peak is over half a perfect crystal's. Glassy ones have 0.15 to 0.4 of it, and some lie between.", "The hybrid's gaps of these glasses can miss those of real films by about 2 eV either way. Silica's is 9.9 eV against a measured 8.9 (Afanas'ev and Stesmans, 2000).", "The quick quench leaves defects in some films, such as molecules of water, or silicon with under four anions."], "this_stack": {"electron_barrier_ev": 1.532, "hole_barrier_ev": 0.816, "r2scan_gap_at_one_k_point_ev": 1.477}, "mean_of_all_stacks": {"electron_barrier_ev": 1.346, "hole_barrier_ev": 1.004, "percent_with_a_gap": 100.0}, "partly_crystallised": false, "strongest_bragg_peak_of_the_cations": 0.281, "closest_pair_across_without_hydrogen": {"atoms": "Se–Zn", "angstrom": 2.64}, "hydrogens_on_no_anion": 0, "oxygens_with_two_or_more_hydrogens": 0, "quench_ps": 15.6, "structure_from_learned_potential": {"lattice_angstrom": [[11.46, 0.0, 0.0], [-5.73, 9.924, 0.0], [0.0, 0.0, 26.535]], "sites_fractional": [["Mo", 0.1427, 0.6568, 0.0618], ["Se", 0.8114, 0.3245, 0.9988], ["Se", 0.8099, 0.3233, 0.124], ["Mo", 0.3108, 0.9904, 0.0609], ["Se", 0.976, 0.6567, 0.9993], ["Se", 0.9766, 0.6562, 0.1242], ["Mo", 0.1426, 0.1572, 0.0616], ["Se", 0.812, 0.8242, 0.9989], ["Se", 0.8097, 0.8243, 0.1248], ["Mo", 0.3092, 0.4915, 0.0612], ["Se", 0.9768, 0.1571, 0.9996], ["Se", 0.9769, 0.1576, 0.1243], ["Mo", 0.4782, 0.826, 0.0608], ["Se", 0.1416, 0.4904, 0.9994], ["Se", 0.1437, 0.4911, 0.1244], ["Mo", 0.4781, 0.3246, 0.0614], ["Se", 0.1405, 0.9881, 0.0004], ["Se", 0.1452, 0.9905, 0.1233], ["Mo", 0.6457, 0.6584, 0.0613], ["Se", 0.3104, 0.3247, 0.9998], ["Se", 0.3102, 0.3254, 0.1229], ["Mo", 0.8107, 0.9902, 0.0618], ["Se", 0.4788, 0.6585, 0.9991], ["Se", 0.4767, 0.6591, 0.1223], ["Mo", 0.6459, 0.1569, 0.0608], ["Se", 0.3081, 0.823, 0.9991], ["Se", 0.3112, 0.825, 0.1236], ["Mo", 0.8104, 0.4898, 0.0616], ["Se", 0.4784, 0.1582, 0.9986], ["Se", 0.479, 0.1567, 0.1221], ["Mo", 0.9751, 0.8221, 0.0623], ["Se", 0.6443, 0.4909, 0.9987], ["Se", 0.6434, 0.4905, 0.1236], ["Mo", 0.9765, 0.3238, 0.0619], ["Se", 0.6454, 0.9905, 0.9982], ["Se", 0.6435, 0.9905, 0.1239], ["Zn", 0.8958, 0.7098, 0.6569], ["O", 0.394, 0.4732, 0.803], ["Zn", 0.5735, 0.4526, 0.2447], ["O", 0.1248, 0.7757, 0.4931], ["Zn", 0.0017, 0.9745, 0.6159], ["Zn", 0.1643, 0.6254, 0.2526], ["Ho", 0.9888, 0.5926, 0.8432], ["O", 0.6887, 0.8827, 0.3085], ["O", 0.5351, 0.1575, 0.7992], ["Zn", 0.7139, 0.8433, 0.6607], ["O", 0.608, 0.8377, 0.4204], ["Ho", 0.9247, 0.7347, 0.4568], ["O", 0.2989, 0.5919, 0.7408], ["O", 0.4361, 0.2949, 0.2106], ["Zn", 0.5863, 0.4602, 0.6749], ["Zn", 0.3692, 0.462, 0.7287], ["Ho", 0.08, 0.0196, 0.8634], ["O", 0.5999, 0.5061, 0.3214], ["Zn", 0.9844, 0.8664, 0.3603], ["O", 0.8179, 0.701, 0.3804], ["O", 0.8043, 0.1192, 0.427], ["O", 0.0828, 0.0755, 0.2345], ["Zn", 0.1776, 0.7197, 0.3506], ["O", 0.4335, 0.805, 0.8178], ["O", 0.7899, 0.4098, 0.573], ["O", 0.0573, 0.7352, 0.6179], ["Zn", 0.4457, 0.7699, 0.4613], ["O", 0.1797, 0.3135, 0.3613], ["O", 0.5482, 0.0682, 0.2604], ["O", 0.2389, 0.1629, 0.8081], ["O", 0.915, 0.8035, 0.2863], ["O", 0.2648, 0.6785, 0.4289], ["Ho", 0.8228, 0.3296, 0.4253], ["O", 0.3453, 0.8645, 0.3269], ["O", 0.3383, 0.9444, 0.6265], ["O", 0.0414, 0.8162, 0.8804], ["O", 0.7167, 0.9416, 0.7187], ["Zn", 0.103, 0.0472, 0.4956], ["Zn", 0.3529, 0.1157, 0.6556], ["O", 0.4893, 0.2975, 0.6276], ["Zn", 0.4858, 0.3368, 0.3463], ["O", 0.2945, 0.0783, 0.5112], ["Ho", 0.102, 0.0956, 0.7305], ["Zn", 0.3473, 0.3493, 0.4488], ["O", 0.2616, 0.3792, 0.5908], ["Ho", 0.4615, 0.1545, 0.4569], ["O", 0.0687, 0.2197, 0.8735], ["O", 0.4431, 0.9516, 0.4521], ["Ho", 0.9066, 0.2522, 0.8249], ["Zn", 0.1197, 0.277, 0.6367], ["O", 0.6442, 0.7569, 0.801], ["O", 0.8295, 0.3778, 0.8601], ["O", 0.0016, 0.9071, 0.545], ["O", 0.9752, 0.093, 0.6577], ["O", 0.2313, 0.3777, 0.2547], ["O", 0.3245, 0.4993, 0.8989], ["O", 0.992, 0.3437, 0.6517], ["Zn", 0.9831, 0.7951, 0.7711], ["O", 0.8264, 0.4095, 0.3517], ["O", 0.1726, 0.6474, 0.8855], ["Ho", 0.8971, 0.008, 0.2848], ["Zn", 0.1988, 0.8164, 0.9032], ["O", 0.7345, 0.6392, 0.5039], ["Zn", 0.546, 0.5773, 0.4894], ["O", 0.1721, 0.2341, 0.4784], ["O", 0.9943, 0.6155, 0.2517], ["O", 0.5588, 0.4049, 0.8553], ["O", 0.1357, 0.5551, 0.5607], ["Ho", 0.022, 0.1863, 0.4182], ["Zn", 0.4999, 0.9676, 0.6575], ["Zn", 0.0879, 0.3456, 0.299], ["Zn", 0.6058, 0.8805, 0.8431], ["O", 0.3372, 0.6938, 0.2288], ["O", 0.5635, 0.6136, 0.2327], ["O", 0.4829, 0.3828, 0.5034], ["O", 0.5586, 0.3642, 0.7401], ["Zn", 0.6334, 0.2379, 0.7358], ["O", 0.8281, 0.3161, 0.7461], ["Zn", 0.648, 0.3068, 0.845], ["O", 0.0708, 0.4668, 0.8074], ["Ho", 0.1891, 0.8951, 0.565], ["Zn", 0.7209, 0.4497, 0.5128], ["O", 0.2683, 0.1397, 0.9102], ["O", 0.2, 0.082, 0.6104], ["Ho", 0.6185, 0.6983, 0.3622], ["Ho", 0.3621, 0.9454, 0.7948], ["O", 0.1386, 0.5483, 0.3213], ["Ho", 0.3466, 0.3336, 0.8664], ["O", 0.8136, 0.7965, 0.621], ["Ho", 0.3431, 0.2606, 0.5637], ["Ho", 0.7347, 0.2371, 0.3009], ["Zn", 0.8026, 0.9405, 0.7827], ["O", 0.4081, 0.8869, 0.7218], ["O", 0.8435, 0.6074, 0.785], ["O", 0.0468, 0.5848, 0.6988], ["O", 0.7804, 0.5169, 0.6678], ["O", 0.6391, 0.1602, 0.6677], ["Zn", 0.8023, 0.7968, 0.5482], ["O", 0.6593, 0.2818, 0.4759], ["Zn", 0.2654, 0.2328, 0.2418], ["Zn", 0.2531, 0.8531, 0.4383], ["O", 0.2169, 0.3118, 0.7029], ["Zn", 0.2873, 0.5348, 0.5615], ["Zn", 0.4203, 0.0532, 0.3241], ["Zn", 0.2212, 0.1682, 0.3483], ["Zn", 0.8637, 0.5008, 0.7307], ["O", 0.3568, 0.175, 0.3033], ["O", 0.029, 0.0484, 0.3491], ["O", 0.018, 0.8628, 0.7005], ["O", 0.4296, 0.6484, 0.3241], ["Ho", 0.2825, 0.5893, 0.8312], ["O", 0.767, 0.0364, 0.8396], ["Ho", 0.0949, 0.4309, 0.7271], ["O", 0.3646, 0.9774, 0.8836], ["Zn", 0.5141, 0.1933, 0.2284], ["O", 0.449, 0.539, 0.4226], ["Zn", 0.5616, 0.8106, 0.5676], ["Zn", 0.6613, 0.3007, 0.6198], ["O", 0.4416, 0.6634, 0.5224], ["O", 0.1503, 0.7898, 0.7824], ["O", 0.5454, 0.8297, 0.6365], ["Zn", 0.6092, 0.0079, 0.405], ["Ho", 0.835, 0.1582, 0.6914], ["O", 0.7204, 0.9031, 0.5305], ["O", 0.3745, 0.2326, 0.4009], ["Ho", 0.9767, 0.5131, 0.6168], ["O", 0.555, 0.5967, 0.7079], ["Zn", 0.3991, 0.2171, 0.7688], ["Ho", 0.6195, 0.554, 0.7917], ["O", 0.8955, 0.5288, 0.4649], ["O", 0.6937, 0.3777, 0.2582], ["Ho", 0.8197, 0.5665, 0.3127], ["O", 0.0438, 0.3918, 0.4329], ["O", 0.9752, 0.1962, 0.7551], ["O", 0.2924, 0.0603, 0.7234], ["Ho", 0.4874, 0.8433, 0.2797], ["O", 0.1036, 0.8085, 0.3897], ["Ho", 0.185, 0.8101, 0.6931], ["O", 0.9706, 0.9505, 0.7924], ["O", 0.9063, 0.2041, 0.2921], ["O", 0.5892, 0.1425, 0.3677], ["Ho", 0.5015, 0.7619, 0.7362], ["Zn", 0.7748, 0.9463, 0.4623], ["Ho", 0.2699, 0.5256, 0.3797], ["Ho", 0.0943, 0.5665, 0.4831], ["O", 0.9492, 0.9546, 0.4467], ["Zn", 0.3761, 0.5549, 0.2558], ["H", 0.0768, 0.0435, 0.2005], ["H", 0.9659, 0.6172, 0.2176], ["H", 0.5723, 0.638, 0.1975], ["H", 0.9877, 0.8217, 0.2634], ["H", 0.2769, 0.5069, 0.9273], ["H", 0.4408, 0.9898, 0.9031], ["H", 0.3207, 0.0943, 0.9054], ["H", 0.0602, 0.2416, 0.9079]]}, "structure_after_r2scan": {"lattice_angstrom": [[11.46, 0.0, 0.0], [-5.73, 9.924, 0.0], [0.0, 0.0, 26.535]], "sites_fractional": [["Mo", 0.0784, 0.6341, 0.0601], ["Se", 0.7456, 0.2998, 0.9979], ["Se", 0.7471, 0.3029, 0.1239], ["Mo", 0.2462, 0.9692, 0.0603], ["Se", 0.912, 0.6336, 0.9968], ["Se", 0.9117, 0.6339, 0.1225], ["Mo", 0.078, 0.1341, 0.0606], ["Se", 0.7457, 0.8015, 0.9973], ["Se", 0.7469, 0.8012, 0.1228], ["Mo", 0.2457, 0.4697, 0.0609], ["Se", 0.9118, 0.1349, 0.998], ["Se", 0.9122, 0.1346, 0.1236], ["Mo", 0.4135, 0.8026, 0.0614], ["Se", 0.0788, 0.4674, 0.9975], ["Se", 0.0793, 0.4693, 0.1238], ["Mo", 0.4134, 0.3014, 0.0606], ["Se", 0.0786, 0.9686, 0.9974], ["Se", 0.0784, 0.9664, 0.1224], ["Mo", 0.5792, 0.6345, 0.0601], ["Se", 0.2457, 0.302, 0.9987], ["Se", 0.2457, 0.3014, 0.1224], ["Mo", 0.7458, 0.9679, 0.0606], ["Se", 0.4133, 0.6374, 0.9985], ["Se", 0.4126, 0.6352, 0.1234], ["Mo", 0.5808, 0.1342, 0.0618], ["Se", 0.2463, 0.8026, 0.9987], ["Se", 0.2449, 0.8016, 0.1233], ["Mo", 0.7456, 0.4674, 0.0599], ["Se", 0.4167, 0.1358, 0.9991], ["Se", 0.4125, 0.1343, 0.1234], ["Mo", 0.9124, 0.8005, 0.0597], ["Se", 0.5783, 0.4675, 0.9971], ["Se", 0.58, 0.4677, 0.1224], ["Mo", 0.913, 0.3018, 0.0609], ["Se", 0.5795, 0.9685, 0.9982], ["Se", 0.5801, 0.9671, 0.1245], ["Zn", 0.9141, 0.7059, 0.6537], ["O", 0.4146, 0.479, 0.8009], ["Zn", 0.578, 0.4623, 0.2478], ["O", 0.1401, 0.7788, 0.4947], ["Zn", 0.0152, 0.9692, 0.6193], ["Zn", 0.1749, 0.6397, 0.2555], ["Ho", 0.0093, 0.5955, 0.8388], ["O", 0.7024, 0.8908, 0.3109], ["O", 0.5498, 0.1593, 0.7971], ["Zn", 0.7044, 0.7992, 0.6657], ["O", 0.6255, 0.8477, 0.4225], ["Ho", 0.9427, 0.7403, 0.4575], ["O", 0.3169, 0.595, 0.7394], ["O", 0.4301, 0.3048, 0.2144], ["Zn", 0.6063, 0.4616, 0.6742], ["Zn", 0.3915, 0.4711, 0.7263], ["Ho", 0.0963, 0.0228, 0.8602], ["O", 0.6115, 0.5207, 0.3238], ["Zn", 0.9965, 0.8792, 0.3647], ["O", 0.8303, 0.709, 0.3823], ["O", 0.8275, 0.1294, 0.4295], ["O", 0.0843, 0.1006, 0.2327], ["Zn", 0.195, 0.7297, 0.3564], ["O", 0.4465, 0.8096, 0.8157], ["O", 0.8143, 0.4103, 0.5727], ["O", 0.0764, 0.7328, 0.6165], ["Zn", 0.4625, 0.778, 0.4626], ["O", 0.1973, 0.3252, 0.3564], ["O", 0.555, 0.0803, 0.2658], ["O", 0.2581, 0.1639, 0.8075], ["O", 0.9285, 0.8179, 0.2882], ["O", 0.2823, 0.688, 0.4301], ["Ho", 0.8396, 0.3368, 0.4233], ["O", 0.3697, 0.8777, 0.3386], ["O", 0.3541, 0.9429, 0.6258], ["O", 0.0579, 0.8194, 0.8773], ["O", 0.733, 0.9364, 0.7164], ["Zn", 0.1176, 0.0528, 0.4963], ["Zn", 0.3701, 0.1125, 0.6557], ["O", 0.51, 0.2967, 0.628], ["Zn", 0.5049, 0.3543, 0.3523], ["O", 0.3093, 0.0851, 0.5129], ["Ho", 0.1218, 0.0995, 0.7287], ["Zn", 0.357, 0.3551, 0.4514], ["O", 0.2838, 0.3838, 0.5915], ["Ho", 0.4796, 0.1706, 0.4604], ["O", 0.0726, 0.2102, 0.872], ["O", 0.4616, 0.9665, 0.4547], ["Ho", 0.9233, 0.2543, 0.823], ["Zn", 0.1392, 0.2793, 0.6361], ["O", 0.6568, 0.758, 0.801], ["O", 0.8495, 0.3839, 0.8569], ["O", 0.0175, 0.9112, 0.5462], ["O", 0.9992, 0.097, 0.6592], ["O", 0.2227, 0.4114, 0.2471], ["O", 0.3256, 0.4881, 0.8957], ["O", 0.0084, 0.3413, 0.652], ["Zn", 0.9986, 0.7971, 0.7678], ["O", 0.8396, 0.4226, 0.3515], ["O", 0.19, 0.6484, 0.8831], ["Ho", 0.9091, 0.0214, 0.2888], ["Zn", 0.2124, 0.8164, 0.9011], ["O", 0.7522, 0.6401, 0.5044], ["Zn", 0.5633, 0.5777, 0.4896], ["O", 0.1802, 0.2377, 0.4776], ["O", 0.0022, 0.625, 0.2533], ["O", 0.5758, 0.4083, 0.8531], ["O", 0.1508, 0.55, 0.559], ["Ho", 0.0413, 0.197, 0.4165], ["Zn", 0.5176, 0.9671, 0.6561], ["Zn", 0.0937, 0.3633, 0.301], ["Zn", 0.6204, 0.8848, 0.8409], ["O", 0.3515, 0.7235, 0.2333], ["O", 0.5643, 0.6194, 0.2312], ["O", 0.4919, 0.3803, 0.5036], ["O", 0.58, 0.3712, 0.74], ["Zn", 0.6524, 0.2377, 0.7347], ["O", 0.8469, 0.3147, 0.7454], ["Zn", 0.6677, 0.3121, 0.8415], ["O", 0.0905, 0.4687, 0.8057], ["Ho", 0.2039, 0.8999, 0.5655], ["Zn", 0.7518, 0.4595, 0.5134], ["O", 0.2773, 0.1459, 0.9104], ["O", 0.217, 0.0832, 0.6116], ["Ho", 0.633, 0.7105, 0.364], ["Ho", 0.3726, 0.9494, 0.7923], ["O", 0.1545, 0.5628, 0.3239], ["Ho", 0.3638, 0.3352, 0.8624], ["O", 0.826, 0.792, 0.6217], ["Ho", 0.3631, 0.2632, 0.5669], ["Ho", 0.7449, 0.2518, 0.3005], ["Zn", 0.8181, 0.9392, 0.7809], ["O", 0.4217, 0.8902, 0.7211], ["O", 0.8601, 0.6092, 0.7829], ["O", 0.0655, 0.5831, 0.6977], ["O", 0.7981, 0.5124, 0.6659], ["O", 0.6596, 0.1592, 0.6673], ["Zn", 0.8191, 0.7987, 0.549], ["O", 0.681, 0.2929, 0.4754], ["Zn", 0.254, 0.2718, 0.227], ["Zn", 0.2716, 0.866, 0.4412], ["O", 0.2376, 0.3171, 0.7031], ["Zn", 0.3073, 0.5377, 0.5606], ["Zn", 0.4439, 0.0649, 0.3361], ["Zn", 0.2414, 0.1818, 0.344], ["Zn", 0.8817, 0.5, 0.7293], ["O", 0.3895, 0.186, 0.3086], ["O", 0.0474, 0.0619, 0.35], ["O", 0.0386, 0.8645, 0.697], ["O", 0.443, 0.6595, 0.326], ["Ho", 0.3003, 0.5923, 0.8286], ["O", 0.7815, 0.0405, 0.8362], ["Ho", 0.1122, 0.4289, 0.7262], ["O", 0.3744, 0.9804, 0.8807], ["Zn", 0.49, 0.1946, 0.2429], ["O", 0.4627, 0.5438, 0.423], ["Zn", 0.581, 0.8131, 0.5698], ["Zn", 0.6863, 0.3052, 0.6209], ["O", 0.4619, 0.6682, 0.5223], ["O", 0.164, 0.7867, 0.7796], ["O", 0.5502, 0.8172, 0.6386], ["Zn", 0.6304, 0.0208, 0.4102], ["Ho", 0.8531, 0.1525, 0.691], ["O", 0.7372, 0.9055, 0.5316], ["O", 0.389, 0.2405, 0.4033], ["Ho", 0.9987, 0.5109, 0.6161], ["O", 0.583, 0.6094, 0.7052], ["Zn", 0.419, 0.2222, 0.7668], ["Ho", 0.639, 0.5586, 0.7909], ["O", 0.9161, 0.5356, 0.4631], ["O", 0.7, 0.3934, 0.261], ["Ho", 0.8292, 0.5786, 0.3145], ["O", 0.0651, 0.4025, 0.4294], ["O", 0.9955, 0.1992, 0.7542], ["O", 0.3089, 0.0621, 0.7239], ["Ho", 0.5015, 0.8611, 0.2859], ["O", 0.1162, 0.8176, 0.3929], ["Ho", 0.2002, 0.8067, 0.6915], ["O", 0.9896, 0.9544, 0.7895], ["O", 0.914, 0.2141, 0.2957], ["O", 0.6218, 0.1612, 0.3718], ["Ho", 0.5148, 0.7703, 0.7368], ["Zn", 0.796, 0.9551, 0.4639], ["Ho", 0.2853, 0.5332, 0.381], ["Ho", 0.1122, 0.5725, 0.4825], ["O", 0.9665, 0.9582, 0.4462], ["Zn", 0.3847, 0.5766, 0.2575], ["H", 0.0915, 0.0344, 0.2125], ["H", 0.9685, 0.6182, 0.2194], ["H", 0.5707, 0.6377, 0.1956], ["H", 0.9984, 0.8246, 0.266], ["H", 0.2664, 0.4943, 0.9199], ["H", 0.456, 0.9927, 0.8961], ["H", 0.3291, 0.0999, 0.9056], ["H", 0.0761, 0.2409, 0.9061]]}, "definitions": "The barrier for holes is the channel's valence edge less the insulator's, and that for electrons is the insulator's conduction edge less the channel's. By our own rule, the glass's valence edge passes over one filled level for every 20 anions, which in oxides usually puts it 0.2 to 0.7 eV under the highest, and with nitrogen can put it further. Its conduction edge passes over up to as many empty levels that are spread over fewer than ten atoms.", "run_times": ["r²SCAN and HSE06 on the channel in our DFT code, 2 runs (3 to 12 atoms): 10 to 58 s each on 16 vCPUs (AMD EPYC).", "melt, quench and vibrations of the glass with PET-MAD, 6 runs (121 atoms): 2,553 to 4,402 s each on 4 vCPUs (AMD EPYC).", "r²SCAN relaxation of the glass in our DFT code, 6 runs (121 atoms): 184 to 1,174 s each on 16 vCPUs (AMD EPYC, Intel Xeon).", "levels of the glass in our DFT code, once with HSE06 and twice with dielectric-dependent PBE0, 6 runs (121 atoms): 358 to 782 s each on 16 vCPUs (AMD EPYC, Intel Xeon).", "melt and quench of the film with PET-MAD, 16 runs (155 atoms): 1,091 to 3,408 s each on 4 vCPUs (AMD EPYC, Intel Xeon).", "relaxation of the sheet on the film with PET-MAD and D3, 16 runs (191 atoms): 357 to 1,257 s each on 4 vCPUs (AMD EPYC).", "r²SCAN+rVV10 relaxation of the stack in our DFT code, 15 runs (191 atoms): 108 to 207 s each on 16 vCPUs (AMD EPYC, Intel Xeon).", "r²SCAN+rVV10 relaxation of the stack in our DFT code, with no result as it stopped with an error, 2 runs: 289 to 311 s each on 16 vCPUs (AMD EPYC)."]}